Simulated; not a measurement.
{"formula": "Ba2MgCu3Sn4", "space_group": "P-4m2", "property": "relaxed structure and formation energy", "method": {"name": "r²SCAN", "program": "dft", "known_error": "On alloys and other crystals with few anions or none in our tests, it missed measured formation enthalpies by 0.05 eV per atom and volumes by 1.5% on average. Its competing phases and elements may have used any of our builds. Put on one zero, their energies agreed within 0.13 meV per atom in nine of ten, but about one magnetic run in fifty ended in another state."}, "notes": ["A learned potential took the relaxation's first steps, and DFT finished it. No distortion of lower symmetry was looked for, except any that an order of spins or orbitals brings, so the crystal may be unstable against one.", "The values with spin–orbit coupling rest on a further run, with no atom moved. All the others leave it out.", "The hull is built from a list of measured and predicted phases of these elements, in the same method. Most of those were relaxed by a learned potential and then loosely by DFT, which in a few left the potential's cell as it was.", "In our tests the cohesive energies of 22 transition metals missed by 0.4 eV per atom on average, and a compound carries its elements' errors in proportion.", "The states at the Fermi level are averaged over about 0.1 eV.", "A label such as Cu1 counts that element's sites, in the structure's order.", "The formation energy is relative to bcc Ba, hcp Mg, fcc Cu and grey Sn.", "Our list of phases has no other structure of this formula, so none was compared.", "r²SCAN puts grey tin, the reference for Sn, about 0.1 eV per atom too far below white tin, the metal (against the real difference in Mehl et al., arXiv:2010.07168). So a metal's formation energy can be about 0.1 eV too high for each Sn atom, as our fit to measured intermetallics also finds, with a wide scatter. That changes its energy above the hull only where elemental Sn is a competing phase."], "structure": {"cell": {"a": 4.662, "c": 11.375}, "sites": [["Ba", "2g", 0, 0.5, 0.253], ["Mg", "1a", 0, 0, 0], ["Cu", "1b", 0.5, 0.5, 0], ["Cu", "2g", 0, 0.5, 0.6247], ["Sn", "1c", 0.5, 0.5, 0.5], ["Sn", "1d", 0, 0, 0.5], ["Sn", "2g", 0, 0.5, 0.8608]], "relaxed_in": "r²SCAN", "before_relaxation": {"source": "a calculated one from the Alexandria database", "space_group": "P-4m2", "cell": {"a": 4.703, "c": 11.438}, "sites": [["Ba", "2g", 0, 0.5, 0.2523], ["Mg", "1a", 0, 0, 0], ["Cu", "1b", 0.5, 0.5, 0], ["Cu", "2g", 0, 0.5, 0.6255], ["Sn", "1c", 0.5, 0.5, 0.5], ["Sn", "1d", 0, 0, 0.5], ["Sn", "2g", 0, 0.5, 0.861]]}}, "values": {"formation_energy_eV_per_atom": -0.389, "energy_above_hull_meV_per_atom": 69, "cohesive_energy_eV_per_atom": 3.44, "band_gap_eV": 0.0, "states_at_fermi_level_per_eV_per_atom": 0.43, "unenhanced_sommerfeld_coefficient_mJ_per_K2_per_mol_of_atoms": 1.02, "density_g_per_cm3": 6.48, "volume_Å3_per_atom": 24.73, "magnetic_order": "none", "formation_energy_with_spin_orbit_eV_per_atom": -0.39, "band_gap_with_spin_orbit_eV": 0.0, "states_at_fermi_level_with_spin_orbit_per_eV_per_atom": 0.43, "dimensions_of_bonding": 3, "is_polar": false, "nearest_neighbours_Å": {"Cu–Sn": 2.69, "Mg–Sn": 2.82, "Ba–Sn": 3.54}, "neighbours": {"Ba": "8 Sn (4 at 3.54 and 4 at 3.65 Å), 6 Cu (4 at 3.58 and 2 at 3.70 Å) and 2 Mg at 3.70 Å", "Mg": "4 Sn at 2.82 Å, 4 Cu at 3.30 Å and 4 Ba at 3.70 Å", "Cu1": "4 Sn at 2.82 Å, 4 Mg at 3.30 Å and 4 Ba at 3.70 Å", "Cu2": "5 Sn (1 at 2.69 and 4 at 2.73 Å) and 4 Ba at 3.58 Å", "Sn1 and Sn2": "4 Cu at 2.73 Å, 4 Sn at 3.30 Å and 4 Ba at 3.65 Å [distorted cuboctahedron]", "Sn3": "3 Cu (1 at 2.69 and 2 at 2.82 Å), 2 Mg at 2.82 Å and 4 Ba at 3.54 Å"}, "lowest_mixture_of_other_formulas": [{"formula": "BaSn2", "space_group": "P-3m1", "share_of_atoms": 0.45, "formation_energy_eV_per_atom": -0.696, "structure_is_from": "the Materials Project"}, {"formula": "Cu", "share_of_atoms": 0.3}, {"formula": "BaMg2Sn2", "space_group": "P4/nmm", "share_of_atoms": 0.25, "formation_energy_eV_per_atom": -0.578, "structure_is_from": "the Materials Project"}], "energy_above_that_mixture_meV_per_atom": 69}, "notes_on_the_results": {"notes": ["No lower state came from starting with parallel spins."]}, "run_times": {"relaxation_and_ground_state": ["The learned potential PET-MAD, first guess at the structure, which DFT may not use (10 atoms): 12 s on 4 vCPUs (AMD EPYC).", "r²SCAN single point, 5 runs (10 atoms): from 11 s (128 k-points, light settings) to 28 s (384 k-points) on 4 vCPUs (AMD EPYC), summing to 92 s.", "r²SCAN relaxation (10 atoms, 144 k-points, 5 steps): 31 s on 4 vCPUs (AMD EPYC).", "r²SCAN single point with band energies (10 atoms, 196 k-points, bands at 101 k-points): 13 s on 16 vCPUs (AMD EPYC).", "r²SCAN single point with density of states (10 atoms, 147 k-points, 1,176-point k-mesh for the density of states): 18 s on 16 vCPUs (AMD EPYC).", "r²SCAN+SOC single point with density of states (10 atoms, 147 k-points, 1,176-point k-mesh for the density of states): 46 s on 16 vCPUs (AMD EPYC).", "Together these used 30 vCPU-minutes."]}}